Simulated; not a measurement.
{"formula": "Tl2MnF6", "space_group": "Fm-3m", "property": "refractive index and optical absorption", "method": {"name": "r²SCAN+U by independent particles, moved to HSE06's gap, without excitons, local fields, phonons or spin–orbit coupling", "program": "dft", "known_error": "We have no test on magnets, and in our tests on 54 other crystals with direct gaps over 1.2 eV, it missed the refractive index measured below the gap by 3% on average."}, "notes": ["In a magnet one shift for all transitions is crude, and those within an ion's own shell, which colour many such crystals, are missing. If p, d or f levels of Tl form a band edge, spin–orbit coupling mixes them, which can brighten a weak or forbidden transition, though not one that parity forbids.", "The onsets share the error of HSE06's gap. In our tests on 44 magnetic insulators of 3d metals, HSE06 missed the measured gap, mostly an edge of absorption, by 0.7 eV on average, and was usually too wide.", "The remaining notes are on the crystal's structure and ground state.", "In our tests on five chlorides and bromides, the gap in r²SCAN with a U was up to 1.5 eV too narrow. We have tested no fluoride, whose gap may be several eV too narrow.", "r²SCAN+U can choose the wrong magnetic order, or give one to a crystal that really has none."], "caution": "Some of these results are doubtful; see the notes after them.", "structure": {"cell": {"a": 8.488}, "sites": [["Tl", "8c", 0.25, 0.25, 0.25], ["Mn", "4a", 0, 0, 0], ["F", "24e", 0.2137, 0, 0]], "relaxed_in": "r²SCAN+U (U = 1.7 eV on Mn)", "starting_structure": "a calculated one, made by putting other elements into a structure from the Materials Project or the Crystallography Open Database and relaxing it with the learned potential PET-OMat"}, "values": {"refractive_index_at_long_wavelengths": 1.77, "electronic_permittivity": 3.14, "refractive_index_at_589_nm": 1.81, "abbe_number": 30, "onset_of_direct_absorption_at_1_per_μm_eV": 4.57, "onset_above_band_gap_eV": 0.79, "onset_of_direct_absorption_at_10_per_μm_eV": 4.66, "direct_absorption_at_589_nm_per_μm": 0, "efficiency_of_an_ideal_solar_cell_0.5_μm_thick_by_direct_absorption_percent": 0.0}, "ground_state": {"method": "r²SCAN+U", "program": "dft", "energy_above_hull_meV_per_atom": 6, "magnetic_order": "antiferromagnetic"}, "notes_on_the_results": {"notes": ["Every transition is moved up by 0.94 eV, which makes the least direct gap 3.81 eV, as in HSE06. The band gap in HSE06 is 3.78 eV, and without phonons nothing is absorbed between the two.", "The transition across r²SCAN+U's least direct gap is forbidden or nearly so: its Kane energy 2|p|²/m is under 0.01 eV. The first transition at that point whose mean Kane energy is 1 eV or more lies 2.51 eV higher.", "Direct absorption that is under 1 per μm, but can still matter in a thick piece, begins at the least direct gap of 3.81 eV.", "The polarisations' onsets lie close together: their spread, from where one reaches 1 per μm to where all do, is 0.01 eV.", "Up to 11 eV, the mean ε₂, smoothed by 0.1 eV, has 6 peaks, of which the lowest in energy and the most prominent are 0.83 at 4.8 eV, 5.3 at 6.8 eV, 6.7 at 7.6 eV and 5.7 at 9.2 eV.", "The order of its spins splits polarisations that the given structure makes alike, so the spread of the onsets is unsure, and the birefringence may owe something to that order.", "The remaining notes are on the crystal's structure and ground state.", "The crystal lies 6 meV per atom above another structure of this formula, one from our own calculations in space group P-3m1."]}, "run_times": {"this_property": ["HSE06 single point (18 atoms, 32 k-points, spin-polarised): 24 s on 16 vCPUs (AMD EPYC).", "r²SCAN+U single point with independent-particle optics (18 atoms, 108 k-points, 155 bands, k·p interpolation between the k-points, spin-polarised): 85 s on 4 vCPUs (AMD EPYC).", "r²SCAN+U single point with independent-particle optics (18 atoms, 108 k-points, 1 k-point for the optics, 41 empty bands, spin-polarised): 43 s on 4 vCPUs (AMD EPYC).", "Together these used 15 vCPU-minutes."]}}